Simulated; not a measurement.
{"formula": "Cu2ZnSiTe4", "space_group": "I-42m", "property": "surface energy and band edges", "of": {"face": "(1 0 1)", "terminations": ["half a plane of Zn, with Te at 0.68 Å beneath it as cut", "half a plane of Zn, with Te at 0.68 Å beneath it as cut"]}, "method": {"name": "r²SCAN+rVV10 on a slab, with HSE06 for the band edges that are marked so", "program": "dft", "known_error": "In our tests on ten faces, ionisation energies were on average 0.4 eV off in HSE06 and 0.8 in r²SCAN, and up to 1.1 and 1.7 too low (MgO), and seven faces' affinities 0.3 and 0.4 eV off on average, and up to 0.9 and 1.2; the surface energy is untested."}, "notes": ["The cut leaves half of one plane on each side, and a face that ends in a whole plane can have very different values.", "The cut breaks 5.1 Cu–Te (2.54 Å) and 5.1 Zn–Te (2.66 Å) bonds per nm², for the two new faces together.", "The slab's two sides end in the same planes, but their atoms may lie differently, so its energy and stress are their means, and any pair of numbers has one for each.", "The slab is bare and stoichiometric. A learned potential (PET-OMat) chose its cut and starting positions, from which r²SCAN+rVV10 relaxed it, with its middle held. A reconstruction may have been missed.", "The remaining notes are on the crystal's structure and ground state.", "r²SCAN+rVV10 puts Cu's and Ag's filled d levels too high, so such a compound's gap is typically 0.6 to 1.1 eV too narrow, and can close.", "With spin–orbit coupling a gap in r²SCAN+rVV10 is usually too narrow, so it needn't be nearer the real one than the gap without."], "caution": "Some of these results are doubtful; see the notes after them.", "values": {"mean_surface_energy_J_per_m2": 0.55, "ionisation_energy_eV": [4.82, 4.66], "electron_affinity_eV": [4.33, 4.16], "ionisation_energy_hse06_eV": [5.23, 5.03], "electron_affinity_hse06_eV": [4.19, 4.0], "mean_tensile_surface_stress_averaged_over_directions_N_per_m": 0.0, "outer_atoms_move_out_from_slab_middle_A": [{"Zn": -2.1}, {"Zn": -1.53}]}, "structure": {"cell": {"a": 5.948, "c": 11.838}, "sites": [["Cu", "4d", 0, 0.5, 0.25], ["Zn", "2a", 0, 0, 0], ["Si", "2b", 0, 0, 0.5], ["Te", "8i", 0.2423, 0.2423, 0.3703]], "relaxed_in": "r²SCAN+rVV10", "starting_structure": "a calculated one from the Materials Project", "slab": {"atoms": 64, "thickness_A": 21.3, "surface_cell": {"a": 7.26, "b": 11.11, "gamma": 102.4}}}, "ground_state": {"method": "r²SCAN+rVV10", "program": "dft", "energy_above_hull_meV_per_atom": 9, "magnetic_order": "none"}, "notes_on_the_results": {"notes": ["Relaxing forms new Cu–Zn bonds of 2.49 Å.", "It moves Zn atoms by up to 2.2 Å, so the values are of a face that has rearranged, and may no longer end as it was cut.", "The values leave out spin–orbit coupling, which takes the crystal's gap from 0.50 to 0.33 eV, and can move both band edges.", "Another cut of this face gives 0.59 J/m²."]}, "run_times": {"this_property": ["The learned potential PET-OMat, first guess at the structure, which DFT may not use (8 atoms): 8 s on 4 vCPUs (Intel Xeon).", "The learned potential PET-OMat, screening and relaxations of candidate slabs, 3 runs (at most 128 atoms): from 32 s (1 face) to 3.7 min (13 faces) on 16 vCPUs, summing to 5.0 min.", "r²SCAN+rVV10 relaxation in a fixed cell, 11 runs (cell with vacuum): from 1.8 min (24 atoms, 16 k-points, 4 steps) to 20 min (64 atoms, 8 k-points, 5 steps) on 16 vCPUs, summing to 90 min.", "r²SCAN+rVV10 single point, 18 runs: from 38 s (24 atoms, 25 k-points, cell with vacuum) to 9.7 min (64 atoms, 12 k-points, cell with vacuum) on 16 vCPUs, summing to 62 min.", "r²SCAN+rVV10 single point, 6 runs: from 25 s (8 atoms, 150 k-points) to 3.4 min (24 atoms, 9 k-points, cell with vacuum) on 4 vCPUs, summing to 10 min.", "r²SCAN+rVV10 single point (64 atoms, 40 k-points, cell with vacuum): 5.9 min on 32 vCPUs (AMD EPYC).", "r²SCAN+rVV10 single point with band energies, 4 runs (cell with vacuum): from 1.8 min (32 atoms, 25 k-points, bands at 28 k-points) to 12 min (40 atoms, 16 k-points, bands at 20 k-points) on 16 vCPUs, summing to 33 min.", "r²SCAN+rVV10 single point with band energies, 2 runs (8 atoms, bands at 1 k-point): 29 s (75 k-points) and 33 s (5×5×5 k-mesh) on 4 vCPUs (Intel Xeon).", "HSE06 single point with band energies (8 atoms, 75 k-points, bands at 2 k-points): 70 s on 16 vCPUs (Intel Xeon).", "HSE06 single point, 3 runs (24 atoms, 9 k-points, cell with vacuum): 5.8 to 11 min each on 16 vCPUs (AMD EPYC), summing to 24 min.", "HSE06 single point, 2 runs (48 atoms, 6 k-points, cell with vacuum): 30 to 53 min each on 32 vCPUs.", "Together these used 106 vCPU-hours.", "These runs were for 5 cuts of its faces together."]}}